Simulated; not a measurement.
{"formula": "Ca2NF", "space_group": "Fd-3m", "property": "point defect", "of": {"defect": "N vacancy"}, "method": {"name": "r²SCAN supercell at one k-point, searched from several starting structures in PBEsol, corrected for its size, and set against HSE06's band edges", "program": "VASP 6.6.1, with our DFT code for the band edges and the permittivity, and pydefect 0.10.1 for the correction", "known_error": "Seven anion vacancies' levels were 0.6 eV from measured ones on average; formation energies were 0.5 eV off for Schottky and Frenkel pairs, nearly all in halides, and a like calculation of neutral oxygen vacancies was 0.8 eV off."}, "notes": ["Charges from +3 to +1 were calculated, in a supercell of 64 atoms whose images lie 9.9 Å apart. There, at one mean-value k-point, away from Γ, VASP relaxed five defect structures with PBEsol, and then, with r²SCAN, the best at each charge that the defect held. A relaxation stops, often at its first step in the second functional, once it is predicted to gain under 4 meV more in the first or 8 meV in the second, and that gain is counted. One that runs out of steps may have up to 50 meV left. The size correction (after Kumagai and Oba) uses a static permittivity of 17.0.", "The remaining notes are on the crystal's structure and ground state.", "The gap in r²SCAN is typically 20 to 30% too narrow, by our tests."], "caution": "Some of these results are doubtful; see the notes after them.", "structure": {"origin_choice": 2, "cell": {"a": 9.93}, "sites": [["Ca", "32e", 0.2396, 0.2396, 0.2396], ["N", "16c", 0, 0, 0], ["F", "16d", 0.5, 0.5, 0.5]], "relaxed_in": "r²SCAN", "starting_structure": "a calculated one from the Open Quantum Materials Database"}, "values": {"host_band_gap_eV": 3.0, "stable_charges": null, "transition_levels": [{"charges": "+3/+2", "above_valence_band_eV": 0.16, "below_conduction_band_eV": 2.84}, {"charges": "+2/+1", "above_valence_band_eV": 1.41, "below_conduction_band_eV": 1.59}, {"charges": "+1/0", "above_valence_band_eV": null, "below_conduction_band_eV": null}], "formation_energy_with_fermi_level_at_valence_band_top_eV": {"+3": -2.91, "+2": -2.75, "+1": -1.35, "0": null}, "formation_energy_with_fermi_level_in_mid_gap_eV": 0.15, "growth_for_these_energies": {"favours_the_defect": "most", "chemical_potentials_from_elements_at_0_K_eV": {"N": -2.64}, "in_equilibrium_with": ["solid CaF₂ from the Materials Project", "solid Ca₂N from the Materials Project"]}, "opposite_growth": {"chemical_potentials_from_elements_at_0_K_eV": {"N": -1.03}, "in_equilibrium_with": ["N₂ gas at 1000 K and 1 bar"], "adds_to_formation_energy_eV": 1.61}, "unpaired_electrons": {"+3": 0, "+2": 1, "+1": 0}, "capture_of_a_carrier": {"charge_before": 2, "captures": "electron", "zero_phonon_line_eV": 1.59, "relaxation_energy_eV": 0.64, "mean_phonon_energy_meV": 47, "huang_rhys_factor": 13.5, "classical_barrier_to_nonradiative_capture_eV": 0.36, "emission_peak_if_radiative_eV": 0.95, "emission_width_at_300_K_eV": 0.48}}, "ground_state": {"method": "r²SCAN", "program": "our DFT code", "energy_above_hull_meV_per_atom": 0, "magnetic_order": "none"}, "notes_on_the_results": {"notes": ["Aligned by the mean electrostatic potential, HSE06's valence-band top lies 0.48 eV below r²SCAN's, and its conduction-band bottom 0.24 eV above r²SCAN's, whose gap is 2.27 eV with the supercell's settings. Unless it is said below, a deep level stays put while those edges move, so its depth changes by that edge's shift.", "The level (+1/0) isn't settled: at a charge of 0, its electron might trap itself in so polar a crystal, and no distortion that would trap it was calculated. It isn't known whether the defect can turn negative.", "At a charge of +3, its 6 nearest Ca (at first 2.38 Å away) move about 0.25 Å outwards. At a charge of +2, with one unpaired electron, its 6 nearest Ca (at first 2.38 Å away) move about 0.15 Å outwards. At a charge of +1, its 6 nearest Ca (at first 2.38 Å away) move about 0.1 Å outwards.", "At a charge of +2 the defect can capture an electron from the conduction-band bottom, which frees 1.59 eV. The atoms then move, by 1.4 amu^½ Å in mass-weighted distance, and give 0.64 eV to phonons, so the emission peaks at 0.95 eV. Of that relaxation, 0.39 eV is the correction for the cell's size, mostly for the ions' polarisation beyond it. The motion and its forces are only those within the cell. By the forces that set off that motion, the phonons' mean energy is 47 meV, and so the Huang–Rhys factor is 13. That makes the band 0.41 eV wide at half its height in the cold, and 0.48 eV at 300 K. The two states' parabolas cross 0.36 eV up, which is the classical barrier to capture without light. Any error in HSE06's gap passes into these energies. Stiff modes rule the phonons' mean energy, so the Huang–Rhys factor is a lower bound. In our tests in GaN, this method's emission peaks were 0.15 to 0.9 eV too low.", "That near the valence-band top, and at so high a charge, (+3/+2) may not lie in the gap at all, given the error of the correction for the cell's size.", "These further numbers aren't settled. With a calculated band mass of 0.49 free-electron masses, a hydrogen-like model would bind the electron at a charge of 0 by roughly 0.023 eV.", "A separate search, for the crystal's doping limits, found this defect lower, with a formation energy at the valence-band top of 3.15 eV at a charge of −1, 5.75 eV at −2 and 9.62 eV at −3. So which charges are stable isn't settled, nor is any level or energy that this undercuts.", "These numbers aren't settled, and are only for information. The charges that came out stable are +3, +2, +1 and 0. With the Fermi level at the valence-band top, the formation energy came out at 1.63 eV or less at a charge of 0. A bound isn't a run's energy, but that of the next charge with a weakly bound carrier added.", "F₂ and N₂ are taken as no richer than at 1000 K and 1 bar, and all else is at 0 K. With the Fermi level less than 1.38 eV above the valence-band top its energy is below zero, so it would form until it had pushed the Fermi level back.", "The level (+3/+2) lies inside r²SCAN's own valence band, and would leave the gap if it moved with that edge to HSE06's. By this method, the last hole at a charge of +3 is bound hardly more deeply, if at all, than one that traps itself in the perfect crystal, which gains 0.51 eV with its self-interaction avoided. So it may belong or pass to the host, and that charge may not be stable. HSE06 often makes so wide a gap too narrow, by a few tenths of an eV or, in the widest, by over 2 eV, so levels may lie further from one edge or both than is given, and one just inside the true gap may be missed. The edges' error also passes into the formation energies of charged states, and of those with a shallow or localised carrier.", "Another form of this crystal is 4 meV per atom lower, so this one may be unstable to a distortion that this supercell can't hold."]}, "run_times": {"this_property": ["Our DFT code, r²SCAN single point (16 atoms, 4×4×4 k-mesh): 9 s on 4 vCPUs (AMD EPYC).", "Our DFT code, HSE06 single point (16 atoms, 4×4×4 k-mesh): 20 s on 16 vCPUs (AMD EPYC).", "Our DFT code, r²SCAN single point with band energies (16 atoms, 4×4×4 k-mesh, bands at 4 k-points): 9 s on 4 vCPUs (AMD EPYC).", "Our DFT code, r²SCAN DFPT Γ-point phonons, permittivity and Born charges with their ground state (16 atoms, 4×4×4 k-mesh, further k-points of its own for the field's response): 19 s on 16 vCPUs (AMD EPYC).", "pydefect, finite-size charge corrections, 10 runs: 2 to 3 s each on 4 vCPUs, summing to 25 s.", "Its runs, timed or not, include those on the perfect crystal, and any on an element, but not those behind its hull of competing phases."]}}